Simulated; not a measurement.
{"formula": "C15H7FO2", "space_group": "P-1", "property": "spin–orbit splittings at the band edges", "method": {"name": "r²SCAN with spin–orbit coupling", "program": "dft", "known_error": "In our tests on 11 semiconductors with no atom heavier than tellurium, r²SCAN's split-off energies were typically 5% under the measured ones (in Carrier and Wei, arXiv:cond-mat/0403409), while its gaps are usually too narrow, and its spin splittings have had only one test against measurement (Sakano et al., arXiv:1205.3005)."}, "notes": ["The bands, and so the gap, were made self-consistent with spin–orbit coupling, with no atom moved.", "The crystal has an inversion, which with time reversal keeps every level twofold, so no band's spins are split.", "Coordinates of k are in the reciprocal axes of the conventional cell.", "The remaining notes are on the crystal's structure and ground state.", "In a crystal of molecules, the gap in r²SCAN+rVV10 was typically 35 to 45% narrower than by G₀W₀ in our tests."], "values": {"r²SCAN_gap_without_the_coupling_eV": 2.14, "r²SCAN_gap_with_the_coupling_eV": 2.14, "valence_top_at": "near k = (0.52, 0.06, −0.43)", "conduction_bottom_at": "near k = (0.25, 0.25, 0)", "valence_spin_splitting_meV": 0, "valence_spin_splitting_coefficient_α_eV_Å": 0, "conduction_spin_splitting_meV": 0, "conduction_spin_splitting_coefficient_α_eV_Å": 0}, "structure": {"cell": {"a": 6.992, "b": 9.074, "c": 9.312, "alpha": 67.53, "beta": 88.64, "gamma": 67}, "sites": [["C", "2i", 0.1376, 0.131, 0.2721], ["C", "2i", 0.1534, 0.2385, 0.1209], ["C", "2i", 0.1697, 0.9586, 0.3114], ["C", "2i", 0.2001, 0.1687, 0.009], ["C", "2i", 0.2175, 0.8866, 0.2], ["C", "2i", 0.2252, 0.3904, 0.7398], ["C", "2i", 0.2301, 0.9949, 0.0532], ["C", "2i", 0.2329, 0.2304, 0.8435], ["C", "2i", 0.2644, 0.4117, 0.5869], ["C", "2i", 0.2812, 0.0907, 0.7943], ["C", "2i", 0.2819, 0.9383, 0.9282], ["C", "2i", 0.3048, 0.6548, 0.1132], ["C", "2i", 0.3101, 0.2758, 0.5383], ["C", "2i", 0.319, 0.1135, 0.6422], ["C", "2i", 0.3205, 0.7699, 0.9586], ["H", "2i", 0.1009, 0.1809, 0.3626], ["H", "2i", 0.1353, 0.3701, 0.0973], ["H", "2i", 0.1907, 0.4972, 0.7764], ["H", "2i", 0.2587, 0.536, 0.5039], ["H", "2i", 0.3388, 0.2988, 0.4183], ["H", "2i", 0.3555, 0.0067, 0.6052], ["H", "2i", 0.3678, 0.7097, 0.8758], ["O", "2i", 0.2509, 0.7195, 0.2304], ["O", "2i", 0.3342, 0.5031, 0.1523], ["F", "2i", 0.1592, 0.8583, 0.4585]], "relaxed_in": "r²SCAN+rVV10", "starting_structure": "a measured one from the Crystallography Open Database"}, "ground_state": {"method": "r²SCAN+rVV10", "program": "dft", "energy_above_hull_meV_per_atom": 262, "magnetic_order": "none"}, "notes_on_the_results": {"notes": ["Without the coupling, neither edge is a threefold level that lies clear of the other bands, so no split-off energy is given.", "The remaining notes are on the crystal's structure and ground state.", "Its volume ends 6% smaller than in the measured structure from which it began. The calculation leaves out thermal and zero-point expansion."]}, "run_times": {"this_property": ["r²SCAN single point, 2 runs (50 atoms): 6 s (24 k-points) and 15 s (80 k-points) on 16 vCPUs (AMD EPYC).", "r²SCAN single point with band energies, 2 runs (50 atoms, 24 k-points): 15 s (bands at 59 k-points) and 19 s (bands at 108 k-points) on 16 vCPUs.", "r²SCAN+SOC single point with band energies (50 atoms, 24 k-points, with a search for the band edges over many further k-points): 33 s on 16 vCPUs (AMD EPYC).", "Together these used 23 vCPU-minutes."]}}